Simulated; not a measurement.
{"formula": "Fe4GeAs3", "space_group": "Pm", "property": "plasma frequency and Fermi velocity", "method": {"name": "r²SCAN", "program": "The DFT code and BoltzTraP2 26.3.1", "known_error": "In our tests on 28 metals, its plasma frequencies missed the measured ones by 13% in the median and were mostly too high, most of all in the magnets Fe and FeSn, at 1.7 and 2.6 times the measured."}, "notes": ["BoltzTraP2 interpolated the bands from 690 irreducible k-points. The sums over the Fermi surface are at 300 K, without spin–orbit coupling. The plasma frequency is Drude's, unscreened. All electrons are taken to have one mean free path λ, which isn't calculated. Correlations that make electrons heavier are left out.", "These are the figures of the magnetic order that is given, and can change much with that order.", "The remaining notes are on the crystal's structure and ground state.", "r²SCAN puts the magnetic metals Cr, Fe and Co too low in energy beside many of their compounds, so one that has been made can seem unstable, most of all where that element is among its competing phases.", "r²SCAN can give a metal moments that are too large, or that the real one lacks, and can choose the wrong order."], "structure": {"cell": {"a": 5.494, "b": 3.378, "c": 6.017, "beta": 90.03}, "sites": [["Fe", "1a", 0, 0, 0], ["Fe", "1a", 0.4928, 0, 0.8922], ["Fe", "1b", 0.0066, 0.5, 0.386], ["Fe", "1b", 0.5043, 0.5, 0.4933], ["Ge", "1a", 0.8047, 0, 0.6169], ["As", "1a", 0.2989, 0, 0.2772], ["As", "1b", 0.1946, 0.5, 0.7658], ["As", "1b", 0.7055, 0.5, 0.1124]], "relaxed_in": "r²SCAN", "starting_structure": "a calculated one, made by putting other elements into a structure from the Materials Project or the Crystallography Open Database and relaxing it with the learned potential PET-OMat"}, "values": {"plasma_frequency_eV": 2.14, "rms_fermi_velocity_1e5_m_per_s": 2.27, "resistivity_times_mean_free_path_1e-16_ohm_m2": 26.2, "lowest_plasma_frequency_eV": 1.4, "highest_plasma_frequency_eV": 2.63, "resistivity_times_mean_free_path_along_best_axis_1e-16_ohm_m2": 17.7, "resistivity_times_mean_free_path_along_worst_axis_1e-16_ohm_m2": 59.1}, "ground_state": {"method": "r²SCAN", "program": "dft", "energy_above_hull_meV_per_atom": 59, "magnetic_order": "antiferromagnetic"}, "notes_on_the_results": {"notes": ["The plasma frequency is 2.63 eV along b, 2.20 at 9° from the normal to the ab plane and 1.40 at 9° from a, with a root mean square of 2.14. On their own k-mesh, these sums have 0.48 states per eV and atom at the Fermi level.", "The resistivity times λ is 17.7 × 10⁻¹⁶ Ω m² along b, 24.2 at 8° from the normal to the ab plane and 59.1 at 8° from a, with a harmonic mean of 26.2."]}, "run_times": {"this_property": ["r²SCAN single point with band energies, 6 runs (16 atoms, 396 k-points, spin-polarised): from 43 s (bands at 99 k-points) to 2.4 min (bands at 345 k-points) on 16 vCPUs (AMD EPYC), summing to 11 min.", "BoltzTraP2, band interpolation and Boltzmann transport, 3 runs (16 atoms, 16 bands): from 4 s (99 irreducible k-points) to 7 s (690 irreducible k-points) on 4 vCPUs (AMD EPYC), summing to 15 s.", "Together these used 2.8 vCPU-hours."]}}